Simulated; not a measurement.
{"formula": "GaSb", "space_group": "F-43m", "property": "a dopant's or impurity's charge states, levels and formation energy", "of": {"defect": "As on Ga's site"}, "series": ["Guests on Ga's site in GaSb (F-43m)", "As on Ga's site in different crystals"], "results": {"r²SCAN+rVV10": {"method": {"name": "r²SCAN+rVV10 supercell at one k-point, searched from several starting structures in PBEsol, corrected for its size, and set against HSE06's band edges, with the energies of the states that are stable or nearly so from a larger supercell of 128 atoms at four k-points", "program": "VASP 6.6.1 for the supercells and the alignment of the band edges, and our DFT code for the host's permittivities, gap in HSE06 and competing phases, with our own scripts for the search, the relaxations and the size correction", "known_error": "As it's run here, against 16 measured levels of s and p elements on a site (12 in Si or Ge), this method was 0.09 eV off on average, or 7% of the gap (34% at worst), where guessing mid-gap is 31% off. That passed our mark. It gave no value for 2 more. The tests of the method as it's run here weren't blind: the calculation, and our rules for which values count, were refined after results on those cases had been seen, though nothing was fitted to them. Formation energies were checked only for 8 interstitial 3d metals in Si, and were 0.43 eV (16%) from measured ones on average, and mostly too low.", "formation_energies": "They are VASP's, all raised by 0.02 eV, which is our DFT code's difference from it on single points at a charge of 0, each with its own elements. That is because VASP's PAW files here are lighter."}, "values": {"host_band_gap_in_HSE06_eV": 0.88, "stable_charges": [2, 1, 0], "transition_levels": [{"charges": "+2/+1", "above_valence_band_eV": 0.05, "below_conduction_band_eV": 0.83}, {"charges": "+1/0", "above_valence_band_eV": 0.43, "below_conduction_band_eV": 0.44}], "formation_energy_with_fermi_level_at_valence_band_top_eV": {"+2": 1.36, "+1": 1.42, "0": 1.85, "-1": 3.05}, "formation_energy_with_fermi_level_in_mid_gap_eV": 1.85, "growth_for_these_energies": {"favours_the_defect": "most", "chemical_potentials_from_elements_at_0_K_eV": {"As": -0.46, "Ga": -0.42}, "in_equilibrium_with": ["elemental Sb", "solid GaAs from the Materials Project"]}, "unpaired_electrons": {"+2": 0, "+1": 1, "0": 0}}, "bader_charges": {"method": "Bader's partition of r²SCAN+rVV10's density in our DFT code, on VASP's structures and spins, in units of e. They are usually much smaller than formal charges.", "by_the_cell's_charge": {"+2": {"guest": -0.34, "atom_that_it_replaces": 0.37, "nearest_neighbours": [{"element": "Sb", "count": 4, "mean_charge": -0.09, "in_the_perfect_crystal": -0.37}]}, "+1": {"guest": -0.26, "atom_that_it_replaces": 0.37, "nearest_neighbours": [{"element": "Sb", "count": 4, "mean_charge": -0.17, "in_the_perfect_crystal": -0.37}]}, "0": {"guest": -0.19, "atom_that_it_replaces": 0.37, "nearest_neighbours": [{"element": "Sb", "count": 4, "mean_charge": -0.24, "in_the_perfect_crystal": -0.37}]}}}, "second_code": {"method": "Our DFT code repeated the stable states in r²SCAN+rVV10 as single points on VASP's structures and spins, with its own PAW files and its own energies of the elements. It then searched each for a lower electronic state, with the spin free and the atoms held. The structures, the band edges, any change in a larger supercell and any hydrogen-like estimate are taken from the first calculation, so those aren't checked.", "levels_above_valence_band": {"(+2/+1)": {"VASP_eV": 0.05, "dft_eV": 0.06, "difference_as_percent_of_the_gap": 1.3}, "(+1/0)": {"VASP_eV": 0.43, "dft_eV": 0.45, "difference_as_percent_of_the_gap": 1.1}}, "formation_energy_from_the_elements_in_mid_gap": {"VASP_eV": 1.79, "dft_eV": 1.8, "difference_as_percent": 0.9}, "search_by_charge": {"+2": "It found no state more than 0.05 eV lower.", "+1": "It found no state more than 0.05 eV lower.", "0": "It found no state more than 0.05 eV lower."}}, "g0w0": {"method": "Our DFT code ran G₀W₀ from r²SCAN, without spin–orbit coupling, on the host's own cell, with a k-mesh of 4×4×4, and on the defect's closed shells, with the supercell's 54 sites and one k-point. A closed shell's quasiparticle gives the level with the atoms held, and our own code corrects that for the cell's size, taking its charge as a point. VASP's energy of the relaxation that follows is added where an electron leaves, and subtracted where one arrives. A level that takes several electrons at once is the mean of its steps. These levels weren't converged in the cell's size or checked against measurements, and a d or f level can depend strongly on the functional from which G₀W₀ starts.", "host's_gap_eV": 0.86, "levels": {"(+2/+1)": {"r²SCAN+rVV10's_level_as_percent_of_HSE06's_gap": 6, "G₀W₀'s_level_above_its_valence_band_eV": 0.11, "as_percent_of_its_gap": 13, "steps": [{"from_charge": 2, "to_charge": 1, "G₀W₀'s_level_with_the_atoms_held_eV": 0.14, "r²SCAN+rVV10's_relaxation_energy_eV": 0.1, "change_in_a_larger_supercell_eV": 0.07}]}, "(+1/0)": {"r²SCAN+rVV10's_level_as_percent_of_HSE06's_gap": 49, "G₀W₀'s_level_above_its_valence_band_eV": 0.47, "as_percent_of_its_gap": 55, "steps": [{"from_charge": 0, "to_charge": 1, "G₀W₀'s_level_with_the_atoms_held_eV": 0.29, "r²SCAN+rVV10's_relaxation_energy_eV": 0.12, "change_in_a_larger_supercell_eV": 0.07}]}}}}, "HSE06": {"method": {"name": "HSE06 supercell at one k-point, with the atoms relaxed from where r²SCAN+rVV10 left them after a search in PBEsol, and corrected for its size, with r²SCAN+rVV10's changes of energy in a larger supercell of 128 atoms at four k-points", "program": "Our DFT code, after the semilocal runs in VASP 6.6.1, with our own scripts for the search, the relaxations and the size correction", "known_error": "As it's run here, against 18 measured levels of s and p elements on a site (13 in Si or Ge), this method was 0.08 eV off on average, or 9% of the gap (36% at worst), and mostly too high, where guessing mid-gap is 32% off. That passed our mark. The tests of the method as it's run here weren't blind: the calculation, and our rules for which values count, were refined after results on those cases had been seen, though nothing was fitted to them."}, "values": {"host_band_gap_eV": 0.88, "stable_charges": [2, 1, 0], "transition_levels": [{"charges": "+2/+1", "above_valence_band_eV": 0.1, "below_conduction_band_eV": 0.78}, {"charges": "+1/0", "above_valence_band_eV": 0.44, "below_conduction_band_eV": 0.44}], "capture_of_a_carrier": {"check_of_the_relaxation_energy": {"method": "r²SCAN+rVV10 in VASP, on its own structures, corrected for each cell's size", "in_the_first_supercell_at_one_k_point_eV": 0.12, "in_128_atoms_with_four_k_points_eV": 0.07}, "charge_before": 0, "captures": "hole", "zero_phonon_line_eV": 0.44, "relaxation_energy_eV": 0.12, "mean_phonon_energy_meV": 19, "huang_rhys_factor": 6.3, "classical_barrier_to_nonradiative_capture_eV": 0.21, "emission_peak_if_radiative_eV": 0.32, "emission_width_at_300_K_eV": 0.19}}}, "DD-RSH-CAM": {"method": {"name": "DD-RSH-CAM supercell at one k-point, with the atoms relaxed from where r²SCAN+rVV10 left them after a search in PBEsol, and corrected for its size, with r²SCAN+rVV10's changes of energy in a larger supercell of 128 atoms at four k-points", "program": "Our DFT code, after the semilocal runs in VASP 6.6.1, with our own scripts for the search, the relaxations and the size correction", "known_error": "As it's run here, against 16 measured levels of s and p elements on a site (13 in Si or Ge), this method was 0.10 eV off on average, or 10% of the gap (42% at worst), and mostly too high, where guessing mid-gap is 31% off. That passed our mark. It gave no value for 2 more. The tests of the method as it's run here weren't blind: the calculation, and our rules for which values count, were refined after results on those cases had been seen, though nothing was fitted to them."}, "values": {"host_band_gap_eV": 1.01, "stable_charges": [2, 1, 0], "transition_levels": [{"charges": "+2/+1", "above_valence_band_eV": 0.08, "below_conduction_band_eV": 0.93}, {"charges": "+1/0", "above_valence_band_eV": 0.41, "below_conduction_band_eV": 0.6}], "capture_of_a_carrier": {"check_of_the_relaxation_energy": {"method": "r²SCAN+rVV10 in VASP, on its own structures, corrected for each cell's size", "in_the_first_supercell_at_one_k_point_eV": 0.12, "in_128_atoms_with_four_k_points_eV": 0.05, "note": "If the defect's level is nearly degenerate, those four can hide a real Jahn–Teller distortion, and that cell's value may itself be too low."}, "doubt": "In r²SCAN+rVV10 a larger supercell with four k-points makes the relaxation energy 58% lower. If the defect's level is nearly degenerate, those four can hide a real Jahn–Teller distortion, and that cell's value may itself be too low. Neither cell's value is known to be right. This capture's own is the first cell's, so it and the distance, Huang–Rhys factor, barrier and emission that go with it can't be trusted. The zero-phonon line doesn't depend on it.", "charge_before": 1, "captures": "electron", "zero_phonon_line_eV": 0.6, "relaxation_energy_eV": 0.12, "mean_phonon_energy_meV": 18, "huang_rhys_factor": null, "classical_barrier_to_nonradiative_capture_eV": null, "emission_peak_if_radiative_eV": null, "emission_width_at_300_K_eV": null}}}}, "formation_energy_from_the_elements_in_mid_gap": {"about": "The guest comes from its element at 0 K, and any atom that it replaces returns to its own, so no compound limits their chemical potentials. The Fermi level is in the middle of HSE06's gap, and each method has its own lowest charge there. The elements have r²SCAN's structures and magnetic orders in each method, but for weak moments and moves worth under 0.05 eV, and any change that r²SCAN found in a larger supercell is added in each. Unless it's noted otherwise, the r²SCAN and rev-vdW-DF2 values are VASP's, shifted by our DFT code's difference from it on single points in r²SCAN. The HSE06 value comes from the same code and supercells as its levels, with no dispersion forces. The rev-vdW-DF2 value comes from single points in VASP on r²SCAN's structures and spins, at each charge within 0.5 eV of the lowest in r²SCAN. HSE06's and rev-vdW-DF2's formation energies haven't been checked against measurements. The charge in mid-gap is 0 in r²SCAN+rVV10, +1 in HSE06, 0 in rev-vdW-DF2.", "r²SCAN+rVV10": {"program": "VASP, shifted towards our DFT code", "charge": 0, "energy_eV": 1.8}, "HSE06": {"program": "our DFT code", "charge": 1, "energy_eV": 1.94, "by_charge_with_fermi_level_at_valence_band_top_eV": {"+2": 1.41, "+1": 1.5, "0": 1.94}}, "rev-vdW-DF2": {"program": "VASP, shifted towards our DFT code", "charge": 0, "energy_eV": 1.53}, "agreement": {"on_the_sign": "they agree", "spread_eV": 0.41, "spread_as_percent_of_the_mean_size": 23}}, "explaining_quantities": {"about": "These are for the first supercell, and the charges that came out stable, except those whose energy is only an estimate. Each functional relaxes from the last one's structure, and stops once it's predicted to gain under 8 meV more (16 in r²SCAN, after its first step), so distances may be a few hundredths of an Å off its own minimum, or still the last one's. One k-point can split bonds that should be equal, by as much as 6% for a soft centre in a narrow gap, and so a splitting of that size doesn't show a real distortion. A guest's move off its site may be false too. Orbitals are Kohn–Sham ones at the supercell's one k-point, which misses the band edges, and count from that functional's own valence-band top with no correction for the cell's charge, so they aren't transition levels. The nearest atoms needn't all be bonded.", "host_band_edges_on_r²SCAN+rVV10's_structure_with_the_mean_potentials_aligned": {"r²SCAN+rVV10": {"valence_band_top_eV": 0.0, "conduction_band_bottom_eV": 0.5}, "HSE06": {"valence_band_top_eV": -0.2, "conduction_band_bottom_eV": 0.67}}, "host_static_permittivity_in_r²SCAN_principal_values": [16.3, 16.3, 16.3], "r²SCAN+rVV10": {"moments_and_shares": "within VASP's atomic spheres", "nearest_atoms_of_the_replaced_atom_Å": {"Sb": [2.64, 2.64, 2.64, 2.64]}, "by_charge": {"+2": {"no_atom_moved_in_this_functional": true, "nearest_atoms_Å": {"Sb": [2.71, 2.71, 2.72, 2.72]}, "guest_off_its_site_Å": 0.04, "largest_move_of_a_host_atom_Å": 0.1, "the_cell's_moment_μB": 0, "highest_filled_orbital": {"eV": -0.23, "percent_on_the_guest": 1}, "lowest_empty_orbital": {"eV": 0.11, "percent_on_the_guest": 18}}, "+1": {"no_atom_moved_in_this_functional": true, "nearest_atoms_Å": {"Sb": [2.72, 2.72, 2.75, 2.75]}, "guest_off_its_site_Å": 0.03, "largest_move_of_a_host_atom_Å": 0.13, "the_cell's_moment_μB": 1, "moment_on_the_guest_μB": 0.08, "highest_filled_orbital": {"eV": 0.0, "percent_on_the_guest": 18}, "lowest_empty_orbital": {"eV": 0.32, "percent_on_the_guest": 18}}, "0": {"no_atom_moved_in_this_functional": true, "nearest_atoms_Å": {"Sb": [2.71, 2.72, 2.77, 2.77]}, "guest_off_its_site_Å": 0.18, "largest_move_of_a_host_atom_Å": 0.24, "the_cell's_moment_μB": 0, "highest_filled_orbital": {"eV": 0.18, "percent_on_the_guest": 18}, "lowest_empty_orbital": {"eV": 1.14, "percent_on_the_guest": 7}}}}, "HSE06": {"moments_and_shares": "Hirshfeld's and Voronoi's, in our DFT code", "nearest_atoms_of_the_replaced_atom_Å": {"Sb": [2.64, 2.64, 2.64, 2.64]}, "by_charge": {"+2": {"nearest_atoms_Å": {"Sb": [2.7, 2.7, 2.71, 2.71]}, "guest_off_its_site_Å": 0.04, "largest_move_of_a_host_atom_Å": 0.09, "the_cell's_moment_μB": 0, "highest_filled_orbital": {"eV": -0.3, "percent_on_the_guest": 1}, "lowest_empty_orbital": {"eV": 0.5, "percent_on_the_guest": 13}}, "+1": {"no_atom_moved_in_this_functional": true, "nearest_atoms_Å": {"Sb": [2.72, 2.72, 2.75, 2.75]}, "guest_off_its_site_Å": 0.03, "largest_move_of_a_host_atom_Å": 0.13, "the_cell's_moment_μB": 1, "moment_on_the_guest_μB": 0.1, "highest_filled_orbital": {"eV": 0.09, "percent_on_the_guest": 13}, "lowest_empty_orbital": {"eV": 0.67, "percent_on_the_guest": 13}}, "0": {"no_atom_moved_in_this_functional": true, "nearest_atoms_Å": {"Sb": [2.71, 2.72, 2.77, 2.77]}, "guest_off_its_site_Å": 0.18, "largest_move_of_a_host_atom_Å": 0.24, "the_cell's_moment_μB": 0, "highest_filled_orbital": {"eV": 0.25, "percent_on_the_guest": 13}, "lowest_empty_orbital": {"eV": 1.54, "percent_on_the_guest": 9}}}}, "DD-RSH-CAM": {"moments_and_shares": "Hirshfeld's and Voronoi's, in our DFT code", "nearest_atoms_of_the_replaced_atom_Å": {"Sb": [2.64, 2.64, 2.64, 2.64]}, "by_charge": {"+2": {"nearest_atoms_Å": {"Sb": [2.69, 2.69, 2.7, 2.7]}, "guest_off_its_site_Å": 0.04, "largest_move_of_a_host_atom_Å": 0.08, "the_cell's_moment_μB": 0, "highest_filled_orbital": {"eV": -0.27, "percent_on_the_guest": 1}, "lowest_empty_orbital": {"eV": 0.46, "percent_on_the_guest": 13}}, "+1": {"nearest_atoms_Å": {"Sb": [2.7, 2.7, 2.73, 2.73]}, "guest_off_its_site_Å": 0.04, "largest_move_of_a_host_atom_Å": 0.12, "the_cell's_moment_μB": 1, "moment_on_the_guest_μB": 0.12, "highest_filled_orbital": {"eV": 0.08, "percent_on_the_guest": 13}, "lowest_empty_orbital": {"eV": 0.62, "percent_on_the_guest": 13}}, "0": {"no_atom_moved_in_this_functional": true, "nearest_atoms_Å": {"Sb": [2.71, 2.72, 2.77, 2.77]}, "guest_off_its_site_Å": 0.18, "largest_move_of_a_host_atom_Å": 0.24, "the_cell's_moment_μB": 0, "highest_filled_orbital": {"eV": 0.24, "percent_on_the_guest": 13}, "lowest_empty_orbital": {"eV": 1.53, "percent_on_the_guest": 11}}}}}, "structure": {"host": {"relaxed_in": "r²SCAN+rVV10", "relaxed_by": "our DFT code", "cell": {"a": 6.105}, "sites": [["Ga", "4a", 0, 0, 0], ["Sb", "4c", 0.25, 0.25, 0.25]], "starting_structure": "a calculated one from the Materials Project"}, "defect_in_r²SCAN+rVV10": {"supercell_vectors_Å": [[9.157, 0.0, -9.157], [0.0, 9.157, -9.157], [9.157, 9.157, 0.0]], "the_16_nearest_atoms_from_the_guest_by_charge_Å": {"+2": [["Sb", -1.56, -1.59, 1.55], ["Sb", 1.55, -1.59, -1.56], ["Sb", 1.57, 1.54, 1.59], ["Sb", -1.58, 1.54, -1.59], ["Ga", 3.07, 3.05, -0.04], ["Ga", -3.08, 3.04, 0.03], ["Ga", 0.05, 3.04, -3.09], ["Ga", 3.06, 0.01, -3.07], ["Ga", -3.07, 0.01, 3.06], ["Ga", -0.07, 3.05, 3.08], ["Ga", 3.07, -0.1, 3.08], ["Ga", 3.06, -3.1, 0.06], ["Ga", -3.08, -0.1, -3.09], ["Ga", 0.06, -3.1, 3.06], ["Ga", -3.07, -3.11, -0.07], ["Ga", -0.07, -3.1, -3.07]], "+1": [["Sb", 1.56, 1.59, 1.56], ["Sb", -1.55, 1.62, -1.55], ["Sb", -1.6, -1.54, 1.63], ["Sb", 1.63, -1.54, -1.59], ["Ga", -3.05, -3.04, -0.01], ["Ga", -0.01, -3.04, -3.06], ["Ga", -3.05, -0.01, -3.05], ["Ga", 0.03, -3.04, 3.08], ["Ga", 3.08, -3.04, 0.03], ["Ga", 3.07, -0.01, 3.07], ["Ga", -3.06, 3.1, 0.05], ["Ga", 0.05, 3.1, -3.06], ["Ga", 3.08, 3.09, -0.03], ["Ga", -0.03, 3.09, 3.08], ["Ga", 3.1, 0.06, -3.08], ["Ga", -3.08, 0.06, 3.1]], "0": [["Sb", -1.47, 1.75, -1.46], ["Sb", 1.52, 1.66, 1.51], ["Sb", -1.63, -1.38, 1.76], ["Sb", 1.77, -1.38, -1.62], ["Ga", 0.1, -2.88, -3.01], ["Ga", -3.02, -2.89, 0.1], ["Ga", -2.99, 0.17, -2.98], ["Ga", 0.01, -2.9, 3.12], ["Ga", 3.13, -2.91, 0.02], ["Ga", 3.06, 0.13, 3.06], ["Ga", 0.08, 3.22, -3.01], ["Ga", -3.02, 3.22, 0.09], ["Ga", 0.0, 3.18, 3.08], ["Ga", 3.08, 3.18, 0.0], ["Ga", 3.19, 0.2, -3.09], ["Ga", -3.1, 0.2, 3.19]]}}}, "notes": {"on all the methods": ["Charges from +2 to −2 were calculated, in a supercell of 54 atoms whose images lie 12.9 Å apart. There, at one mean-value k-point, away from Γ, VASP relaxed 68 defect structures with PBEsol, and then, with r²SCAN+rVV10, the best at each charge that the defect held. A relaxation stops, often at its first step in the second functional, once it is predicted to gain under 4 meV more in the first or 8 meV in the second (16 after its first step), and that gain is counted. One that runs out of steps may have up to 50 meV left. The size correction (after Kumagai and Oba) uses a static permittivity of 16.3. Across a direct gap of only 0.53 eV that permittivity may be too large, and so the correction too small. Of the structures in PBEsol, 40 began from random distortions, at charges of +2, +1, 0 and −1, and two of these came to no usable end. Where PBEsol left other forms near the best there, the lowest few were relaxed in r²SCAN+rVV10 too. Last, six in PBEsol began from the best structure of a nearby charge. That stage found no clearly lower state that is counted.", "That near the valence-band top, and at so high a charge, (+2/+1) may not lie in the gap at all, given the error of the correction for the cell's size.", "Only the nearest neighbours are listed, so longer bonds may be left out.", "Every value leaves out spin–orbit coupling, which in r²SCAN+rVV10 narrows the host's gap by 0.22 eV (42%).", "The host was relaxed with its symmetry kept. On a coarser k-mesh that both codes took, VASP's gap with the supercell's PAW files differs from our DFT code's in HSE06 by +0.007 eV (+0.8%), and in DD-RSH-CAM by +0.060 eV (+5.9%). The conduction-band bottom is set by our DFT code's gap, so depths below it from VASP's cells would change by as much against VASP's own.", "DD-RSH-CAM's share of exact exchange comes from the electronic permittivity in r²SCAN, and wasn't made self-consistent. Fitted to the screening in the random-phase approximation on r²SCAN's bands, its inverse range is 1.16 Å⁻¹.", "The search can still miss a lower structure. In 91 settled defects of a random sample, twelve further random starting structures at each charge that they held lowered the least energy at some Fermi level by over 0.1 eV in 11, in r²SCAN's first supercell. The median of those falls was 0.4 eV (17% of the gap), and the largest 1.9 eV. Counting unstable charges too, 27 of 424 states fell by over 0.1 eV. This record's values include no such further random structures.", "To scale any error here, 0.1 eV is 11% of this crystal's gap in HSE06. The tests and other runs of ours that the methods' notes cite mostly used earlier builds of the programs."], "on r²SCAN+rVV10": ["Aligned by the mean electrostatic potential, HSE06's valence-band top lies 0.20 eV below r²SCAN+rVV10's, and its conduction-band bottom 0.18 eV above r²SCAN+rVV10's, whose gap is 0.50 eV with the supercell's settings. Unless it is said below, a deep level stays put while those edges move, so its depth changes by that edge's shift.", "With r²SCAN+rVV10, VASP also relaxed the states that are stable or nearly so in a larger supercell, of 128 atoms whose images lie 17.3 Å apart, and corrected them likewise. That changed their energies by −0.01 eV at +2, +0.06 eV at +1 and +0.13 eV at 0. In that cell they and the perfect crystal were last relaxed with four k-points in place of one, which by itself changed their energies by up to 0.05 eV. The results include those changes, while the structures and the relaxation that follows a capture are the first cell's. Any other charge takes the change of the nearest one that was repeated. Counting from the valence-band top, the first cell alone gave (+1/0) at 0.36 eV. A still larger cell might move the formation energy by up to as much again, either way.", "No negative state was found to be stable in the gap (though the crossing (0/−1) lies only 0.32 eV inside the conduction band).", "At a charge of +2, it has 4 Sb at 2.72 Å, where Ga had 4 Sb at 2.64 Å. At a charge of +1, with one unpaired electron and 76% of the atoms' spin on four Sb and one As, it has 4 Sb at 2.72 to 2.75 Å, where Ga had 4 Sb at 2.64 Å. At a charge of 0, it has 4 Sb at 2.71 to 2.77 Å, where Ga had 4 Sb at 2.64 Å.", "At a charge of −2 it or the atoms near it can rearrange, but the best such structure that was found misses being stable by 0.75 eV where it comes nearest: it has 1 Ga at 2.50 Å and 2 Sb at 2.70 Å, where Ga had 4 Sb at 2.64 Å (of which 2 Sb are now 3.13 to 3.17 Å away), and lies 1.0 Å off the site, and one Sb atom has moved 1.1 Å away from the defect's site, and two Sb have formed a bond of 3.25 Å.", "At a charge of +1 the defect can capture an electron from the conduction-band bottom, which frees 0.44 eV. The atoms then move, by 3.9 amu^½ Å in mass-weighted distance, and give 0.12 eV to phonons. By the forces that set off that motion, the phonons' mean energy is 19 meV. Any error in HSE06's gap passes into these energies. In our tests of an earlier version of this method in GaN, emission peaks were 0.15 to 0.9 eV too low, or 4 to 26% of its gap. In r²SCAN+rVV10 a larger supercell with four k-points makes the relaxation energy 58% lower. If the defect's level is nearly degenerate, those four can hide a real Jahn–Teller distortion, and that cell's value may itself be too low. Neither cell's value is known to be right. This capture's own is the first cell's, so it and the distance, Huang–Rhys factor, barrier and emission that go with it can't be trusted. The zero-phonon line doesn't depend on it.", "The level (+2/+1) lies inside r²SCAN's own valence band, and would leave the gap if it moved with that edge to HSE06's.", "The chemical potentials rest on energies at 0 K in r²SCAN+rVV10, by our DFT code, of the elements, the host and any competing phases, each relaxed within its symmetry and searched for lower magnetic states in small cells. Those phases were picked from lists of known and predicted crystals by earlier calculations and learned potentials' estimates, so one may have been missed. Unmeasured cells that seem to be only the host with a little of the guest weren't counted."], "on HSE06": ["Our DFT code then relaxed the perfect cell and five of the defect's structures in HSE06, on the same lattice but without dispersion forces. The perfect cell's atoms hardly moved. The valence-band top is the perfect cell's highest level, moved by HSE06's step from its k-point to the true top, and the gap of 0.9 eV is HSE06's by our DFT code.", "At each structure's end our DFT code searched for a lower electronic state, with the net spin free. The atoms were held in that search, so it can miss a state that is lower only once they have moved. For the states that count it found none more than 0.03 eV lower.", "With r²SCAN+rVV10, VASP also relaxed the states that are stable or nearly so in a larger supercell, of 128 atoms whose images lie 17.3 Å apart, and corrected them likewise. That changed their energies by −0.01 eV at +2, +0.06 eV at +1 and +0.13 eV at 0. In that cell they and the perfect crystal were last relaxed with four k-points in place of one, which by itself changed their energies by up to 0.05 eV. HSE06 wasn't run in that cell, and its energies at those charges are given the same changes. Any other charge takes the change of the nearest one that was repeated.", "As the Fermi level rises through the gap, the defect's charge goes from +2 to +1, then 0. (+2/+1) lies 0.10 eV above the valence-band top and 0.78 eV below the conduction-band bottom. (+1/0) lies 0.44 eV above the valence-band top and 0.44 eV below the conduction-band bottom. No negative state was found to be stable in the gap (though the crossing (0/−1) lies only 0.35 eV inside the conduction band).", "Counting from the valence-band top, the study from r²SCAN+rVV10's energies, in the same gap, has (+2/+1) at 0.05 eV; (+1/0) at 0.44 eV.", "At a charge of +2, it has 4 Sb at 2.70 Å, where Ga had 4 Sb at 2.64 Å. At a charge of +1, with one unpaired electron and 66% of the atoms' spin on four Sb and one As, it has 4 Sb at 2.72 to 2.75 Å, where Ga had 4 Sb at 2.64 Å. At a charge of 0, it has 4 Sb at 2.71 to 2.77 Å, where Ga had 4 Sb at 2.64 Å.", "At a charge of −2 it can rearrange, but the best such structure that was found misses being stable by 0.76 eV where it comes nearest: it has 1 Ga at 2.49 Å and 2 Sb at 2.68 Å, where Ga had 4 Sb at 2.64 Å (of which 2 Sb are now 3.16 Å away), and lies 1.0 Å off the site, and one Sb atom has moved 1.1 Å away from the defect's site, and two Sb have formed a bond of 3.25 Å.", "The defect's own relaxation in HSE06 gained 0.00 eV at +2, 0.00 eV at +1, 0.00 eV at 0, 0.04 eV at −1 and 0.02 eV at −2.", "At a charge of 0 the defect can capture a hole from the valence-band top, which frees 0.44 eV. The atoms then move, by 3.9 amu^½ Å in mass-weighted distance, and give 0.12 eV to phonons, so the emission peaks at 0.32 eV. By the forces that set off that motion, the phonons' mean energy is 19 meV, and so the Huang–Rhys factor is 6.3. That makes the band 0.11 eV wide at half its height in the cold, and 0.19 eV at 300 K. The two states' parabolas cross 0.21 eV up, which is the classical barrier to capture without light. Any error in HSE06's gap passes into these energies. Stiff modes rule the phonons' mean energy, so the Huang–Rhys factor is a lower bound. This hybrid's light, as it's calculated here, wasn't checked against measurement."], "on DD-RSH-CAM": ["Our DFT code then relaxed the perfect cell and five of the defect's structures in DD-RSH-CAM, on the same lattice but without dispersion forces. The perfect cell's atoms hardly moved. The valence-band top is the perfect cell's highest level, moved by DD-RSH-CAM's step from its k-point to the true top, and the gap of 1.0 eV is DD-RSH-CAM's by our DFT code. DD-RSH-CAM's share of exact exchange falls from 100% at short range to 7% at long range, which is the inverse of the crystal's electronic permittivity, and is half way between at 0.4 Å.", "At each structure's end our DFT code searched for a lower electronic state, with the net spin free. The atoms were held in that search, so it can miss a state that is lower only once they have moved. For the states that count it found none more than 0.03 eV lower.", "With r²SCAN+rVV10, VASP also relaxed the states that are stable or nearly so in a larger supercell, of 128 atoms whose images lie 17.3 Å apart, and corrected them likewise. That changed their energies by −0.01 eV at +2, +0.06 eV at +1 and +0.13 eV at 0. In that cell they and the perfect crystal were last relaxed with four k-points in place of one, which by itself changed their energies by up to 0.05 eV. DD-RSH-CAM wasn't run in that cell, and its energies at those charges are given the same changes. Any other charge takes the change of the nearest one that was repeated.", "As the Fermi level rises through the gap, the defect's charge goes from +2 to +1, then 0. (+2/+1) lies 0.08 eV above the valence-band top and 0.93 eV below the conduction-band bottom. (+1/0) lies 0.41 eV above the valence-band top and 0.60 eV below the conduction-band bottom. No negative state was found to be stable in the gap (though the crossing (0/−1) lies only 0.13 eV inside the conduction band).", "Counting from the valence-band top, the study from r²SCAN+rVV10's energies, in HSE06's gap of 0.9 eV, has (+2/+1) at 0.05 eV; (+1/0) at 0.44 eV. That puts (+2/+1) 0.83 eV and (+1/0) 0.44 eV below HSE06's conduction-band bottom.", "At a charge of +2, it has 4 Sb at 2.69 Å, where Ga had 4 Sb at 2.64 Å. At a charge of +1, with one unpaired electron and 65% of the atoms' spin on four Sb and one As, it has 4 Sb at 2.70 to 2.73 Å, where Ga had 4 Sb at 2.64 Å. At a charge of 0, it has 4 Sb at 2.71 to 2.77 Å, where Ga had 4 Sb at 2.64 Å.", "At a charge of −2 it can rearrange, but the best such structure that was found misses being stable by 0.35 eV where it comes nearest: it has 1 Ga at 2.50 Å and 2 Sb at 2.68 Å, where Ga had 4 Sb at 2.64 Å (of which 2 Sb are now 3.12 to 3.15 Å away), and lies 0.9 Å off the site, and one Sb atom has moved 1.1 Å away from the defect's site, and two Sb have formed a bond of 3.23 Å.", "The defect's own relaxation in DD-RSH-CAM gained 0.01 eV at +2, 0.01 eV at +1, 0.00 eV at 0, 0.06 eV at −1 and 0.03 eV at −2.", "At a charge of +1 the defect can capture an electron from the conduction-band bottom, which frees 0.60 eV. The atoms then move, by 3.6 amu^½ Å in mass-weighted distance, and give 0.12 eV to phonons. By the forces that set off that motion, the phonons' mean energy is 18 meV. Any error in DD-RSH-CAM's gap passes into these energies. This hybrid's light, as it's calculated here, wasn't checked against measurement. In r²SCAN+rVV10 a larger supercell with four k-points makes the relaxation energy 58% lower. If the defect's level is nearly degenerate, those four can hide a real Jahn–Teller distortion, and that cell's value may itself be too low. Neither cell's value is known to be right. This capture's own is the first cell's, so it and the distance, Huang–Rhys factor, barrier and emission that go with it can't be trusted. The zero-phonon line doesn't depend on it."]}, "run_times": ["HSE06 single point, with a search for lower states, in our DFT code, 2 runs (54 atoms): 175 to 419 s each on 8 vCPUs (AMD EPYC, Intel Xeon).", "HSE06 relaxation, with a search for lower states, in our DFT code, 6 runs (54 atoms): 77 to 735 s each on 8 vCPUs (AMD EPYC, Intel Xeon).", "HSE06 band edges of the host in our DFT code (2 atoms): 7 s on 16 vCPUs (AMD EPYC).", "DD-RSH-CAM single point, with a search for lower states, in our DFT code, 2 runs (54 atoms): 101 to 216 s each on 8 vCPUs (AMD EPYC).", "DD-RSH-CAM relaxation, with a search for lower states, in our DFT code, 6 runs (54 atoms): 134 to 1,255 s each on 8 vCPUs (AMD EPYC, Intel Xeon).", "DD-RSH-CAM band edges of the host in our DFT code (2 atoms): 6 s on 16 vCPUs (AMD EPYC).", "HSE06 single point of a reference in our DFT code, 2 runs (2 to 4 atoms): 23 to 28 s each on 8 vCPUs (AMD EPYC).", "r²SCAN+rVV10 single point, with a search for lower states, in our DFT code, 4 runs (54 atoms): 53 to 151 s each on 8 vCPUs (AMD EPYC, Intel Xeon).", "r²SCAN+rVV10 single point of a reference in our DFT code, 2 runs (2 to 4 atoms): 3 to 8 s each on 8 vCPUs (AMD EPYC, Intel Xeon).", "G₀W₀ of the host in our DFT code (2 atoms): 27 s on 16 vCPUs (AMD EPYC).", "G₀W₀ of a doped supercell in our DFT code, 2 runs (54 atoms): 161 to 165 s each on 16 vCPUs (Intel Xeon)."]}